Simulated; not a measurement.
{"formula": "Rb2ZnCl4", "space_group": "Pnma", "property": "relaxed structure and formation energy", "method": {"name": "r²SCAN+rVV10", "program": "dft"}, "notes": ["A learned potential took the relaxation's first steps, and DFT finished it. No distortion of lower symmetry was looked for, except any that an order of spins or orbitals brings, so the crystal may be unstable against one.", "The hull is built from a list of measured and predicted phases of these elements, in the same method. Most of those were relaxed by a learned potential and then loosely by DFT, which in a few left the potential's cell as it was.", "A label such as Rb1 counts that element's sites, in the structure's order.", "The formation energy is relative to bcc Rb, hcp Zn and Cl₂ molecules.", "The gap of a halide in r²SCAN+rVV10 is typically 25 to 35% too narrow, by our tests."], "structure": {"cell": {"a": 9.227, "b": 7.094, "c": 12.514}, "sites": [["Rb", "4c", 0.0199, 0.25, 0.1743], ["Rb", "4c", 0.3728, 0.25, 0.9134], ["Zn", "4c", 0.2737, 0.25, 0.5766], ["Cl", "4c", 0.0163, 0.25, 0.9088], ["Cl", "4c", 0.1851, 0.25, 0.4077], ["Cl", "8d", 0.1758, 0.5061, 0.6543]], "relaxed_in": "r²SCAN+rVV10", "before_relaxation": {"source": "a calculated one from the Materials Project", "space_group": "Pna2_1", "cell": {"a": 9.274, "b": 12.776, "c": 7.224}, "sites": [["Rb", "4a", 0.0142, 0.1772, 0], ["Rb", "4a", 0.1254, 0.4186, 0.5003], ["Zn", "4a", 0.2241, 0.0777, 0.4961], ["Cl", "4a", 0.0178, 0.915, 0.9899], ["Cl", "4a", 0.1798, 0.6514, 0.74], ["Cl", "4a", 0.181, 0.4133, 0.0046], ["Cl", "4a", 0.1847, 0.6603, 0.246]]}}, "values": {"formation_energy_eV_per_atom": -1.991, "energy_above_hull_meV_per_atom": 0, "cohesive_energy_eV_per_atom": 3.22, "band_gap_eV": 5.15, "gap_is_direct": true, "least_direct_gap_eV": 5.15, "density_g_per_cm3": 3.07, "volume_Å3_per_atom": 29.25, "magnetic_order": "none", "dimensions_of_bonding": 3, "is_polar": false, "nearest_neighbours_Å": {"Zn–Cl": 2.25, "Rb–Cl": 3.25}, "neighbours": {"Rb1": "9 Cl at 3.25 to 3.71 Å", "Rb2": "8 Cl at 3.29 to 3.65 Å [3 more Cl at 4.14 to 4.24 Å]", "Zn": "4 Cl (3 at 2.25 and 1 at 2.27 Å) [ZnCl₄ tetrahedron, angles 105 to 116°]", "Cl1": "1 Zn at 2.25 Å and 4 Rb (1 at 3.29, 1 at 3.32 and 2 at 3.71 Å)", "Cl2": "1 Zn at 2.27 Å and 5 Rb at 3.25 to 3.65 Å", "Cl3": "1 Zn at 2.25 Å and 4 Rb at 3.30 to 3.50 Å"}, "shortest_distances_of_other_pairs_Å": {"Rb–Zn": 3.7}, "lowest_mixture_of_other_formulas": [{"formula": "Rb3ZnCl5", "space_group": "I4/mcm", "share_of_atoms": 0.857, "formation_energy_eV_per_atom": -2.065, "structure_is_by_analogy": true}, {"formula": "ZnCl2", "space_group": "P4_2/nmc", "share_of_atoms": 0.143, "formation_energy_eV_per_atom": -1.424, "structure_is_from": "the Materials Project"}], "energy_above_that_mixture_meV_per_atom": -18}, "measured": ["Measured: volume 29.95 Å³/atom (diffraction).", "Measured: volume 30.21 Å³/atom (diffraction)."], "notes_on_the_results": {"notes": ["The crystal's relaxation began in space group Pna2_1 with 28 atoms in the primitive cell, and ended within 0.03 Å of the higher symmetry of space group Pnma.", "Another structure of this formula, one from the Materials Project in space group Pna2_1, lies 1 meV per atom below the crystal, which counts as a tie, and has nearly the same volume.", "No moments survive from a start with parallel spins.", "The band gap is direct, at Γ."], "on_the_method": {"known_error": "On compounds with a large volume per atom in our tests, it missed measured formation enthalpies by 0.06 eV per atom and volumes by 1.7% on average. Its competing phases and elements may have used any of our builds. Put on one zero, their energies agreed within 0.13 meV per atom in nine of ten, but about one magnetic run in fifty ended in another state."}}, "run_times": {"relaxation_and_ground_state": ["The learned potential PET-MAD, first guess at the structure, which DFT may not use (28 atoms): 12 s on 4 vCPUs (Intel Xeon).", "r²SCAN+rVV10 single point (28 atoms, 12 k-points, spin-polarised): 16 s on 16 vCPUs (AMD EPYC).", "r²SCAN+rVV10 relaxation, 2 runs (28 atoms): 20 s (48 k-points, 2 steps) and 22 s (12 k-points, 7 steps) on 16 vCPUs (AMD EPYC).", "r²SCAN+rVV10 single point with band energies, 2 runs (28 atoms, 12 k-points): 12 s (bands at 4 k-points) and 27 s (bands at 44 k-points) on 16 vCPUs (AMD EPYC).", "Together these used 27 vCPU-minutes."]}}